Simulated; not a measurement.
{"formula": "AgHg2AlS4", "space_group": "I-42m", "property": "point defect", "of": {"defect": "Hg vacancy"}, "method": {"name": "r²SCAN supercell at one k-point, searched from several starting structures in PBEsol, corrected for its size, and set against HSE06's band edges", "program": "VASP 6.6.1, with our DFT code for the band edges and the permittivity, and pydefect 0.10.1 for the correction", "known_error": "This sort of defect wasn't checked systematically, but donors' levels deeper than 0.1 eV were 0.4 eV from measured ones on average, and anion vacancies' 0.6 eV, and localised holes were up to 0.8 eV too deep; formation energies were 0.5 eV off for Schottky and Frenkel pairs, nearly all in halides, and a like calculation of neutral oxygen vacancies was 0.8 eV off."}, "notes": ["Charges from +4 to −2 were calculated, in a supercell of 48 atoms whose images lie 10.8 Å apart. There, at one mean-value k-point, away from Γ, VASP relaxed 33 defect structures with PBEsol, and then, with r²SCAN, the best at each charge that the defect held. A relaxation stops, often at its first step in the second functional, once it is predicted to gain under 4 meV more in the first or 8 meV in the second, and that gain is counted. One that runs out of steps may have up to 50 meV left. The size correction (after Kumagai and Oba) uses a static permittivity of 12.3 to 17.8 by axis.", "The remaining notes are on the crystal's structure and ground state.", "r²SCAN puts Cu's and Ag's filled d levels too high, so such a compound's gap is typically 0.6 to 1.1 eV too narrow, and can close."], "caution": "Some of these results are doubtful; see the notes after them.", "structure": {"cell": {"a": 5.837, "c": 11.056}, "sites": [["Ag", "2a", 0, 0, 0], ["Hg", "4d", 0, 0.5, 0.25], ["Al", "2b", 0, 0, 0.5], ["S", "8i", 0.2283, 0.2283, 0.3865]], "relaxed_in": "r²SCAN", "starting_structure": "a calculated one, made by putting other elements into a structure from the Materials Project or the Crystallography Open Database and relaxing it with the learned potential PET-OMat"}, "values": {"host_band_gap_eV": 1.57, "stable_charges": [4, 2, 0, -1, -2], "further_charges_may_be_stable": true, "transition_levels": [{"charges": "+4/+2", "above_valence_band_eV": 0.03, "below_conduction_band_eV": 1.54}, {"charges": "+2/0", "above_valence_band_eV": 0.53, "below_conduction_band_eV": 1.04}, {"charges": "0/-1", "above_valence_band_eV": 0.6, "below_conduction_band_eV": 0.97}, {"charges": "-1/-2", "above_valence_band_eV": 0.66, "below_conduction_band_eV": 0.9, "kind": "hole localised at the defect"}], "formation_energy_with_fermi_level_at_valence_band_top_eV": {"+4": 0.79, "+2": 0.85, "0": 1.91, "-1": 2.5, "-2": 3.17}, "formation_energy_with_fermi_level_in_mid_gap_eV": 1.6, "growth_for_these_energies": {"favours_the_defect": "most", "chemical_potentials_from_elements_at_0_K_eV": {"Hg": -0.48}, "in_equilibrium_with": ["the phases into which the crystal would decompose, in its place", "elemental S", "solid HgS from the Materials Project"]}, "opposite_growth": {"chemical_potentials_from_elements_at_0_K_eV": {"Hg": 0.0}, "in_equilibrium_with": ["the phases into which the crystal would decompose, in its place", "elemental Hg"], "adds_to_formation_energy_eV": 0.48}, "unpaired_electrons": {"+4": 0, "+2": 0, "0": 0, "-1": 1, "-2": 0}}, "ground_state": {"method": "r²SCAN", "program": "our DFT code", "energy_above_hull_meV_per_atom": 22, "magnetic_order": "none"}, "notes_on_the_results": {"notes": ["Aligned by the mean electrostatic potential, HSE06's valence-band top lies 0.49 eV below r²SCAN's, and its conduction-band bottom 0.21 eV above r²SCAN's, whose gap is 0.86 eV with the supercell's settings. These values leave out spin–orbit coupling, which narrows the ground state's gap by 0.03 eV. Unless it is said below, a deep level stays put while those edges move, so its depth changes by that edge's shift.", "The level (+4/+2) takes more than one electron at once, and there the charge +3 lies at most 0.03 eV higher (which is what a free hole adds to the charge of +2), so the size of any negative U isn't known. The level (+2/0) takes more than one electron at once, and there the charge +1 lies at most 0.53 eV higher (which is what a free hole adds to the charge of 0), so the size of any negative U isn't known. At the level (−1/−2) the hole is localised on and around one Ag (one with 4 S neighbours). Its energy is taken from the orbital that it empties, in the distorted cell with that orbital filled, since r²SCAN would spread it out, and moves with the valence-band top from r²SCAN to HSE06. In our tests holes that spread this far over their neighbours came out 0.2 to 0.3 eV too deep in a cell of the usual size.", "At a charge of −2, its 4 nearest S (at first 2.56 Å away) move about 0.2 Å inwards. At a charge of 0, one S atom nearby moves 1.0 Å towards the site, and then has 1 S at 2.13 Å and 1 Al at 2.34 Å, while one other S atom moves 1.0 Å towards the site. At a charge of +2, one S atom nearby moves 2.2 Å, into the empty site, and then has 2 S at 2.06 to 2.16 Å. At a charge of +4, one S atom nearby moves 2.6 Å, into the empty site, and then has 2 S at 2.02 to 2.09 Å, while one other S atom moves 1.8 Å towards the site, and 4 atoms have between them formed 3 S–S bonds of 2.02 to 2.10 Å. At a charge of −1 the defect has the localised hole. 32% of its orbital is on one Ag, with 34% in all on three S nearby. The Ag's 4 bonds to S, of 2.53 to 2.61 Å, shorten by between 0.03 and 0.07 Å.", "These energies put the crystal 22 meV per atom above its competing phases of other formulas, which is within the functional's error, so it is taken as level with them, which narrows the chemical potentials' range or fixes them.", "The following capture's numbers are only for information, and aren't settled, since the carrier is loosely trapped, and in GaN such a one's emission came out 0.8 eV too low. At a charge of −1 the defect can capture an electron from the conduction-band bottom, which frees 0.90 eV. The atoms then move, by 2.9 amu^½ Å in mass-weighted distance, and give 0.24 eV to phonons, so the emission peaks at 0.66 eV. Of that relaxation, 0.13 eV is the correction for the cell's size, mostly for the ions' polarisation beyond it. The motion and its forces are only those within the cell. By the forces that set off that motion, the phonons' mean energy is 31 meV, and so the Huang–Rhys factor is 7.8. That makes the band 0.20 eV wide at half its height in the cold, and 0.28 eV at 300 K. The two states' parabolas cross 0.45 eV up, which is the classical barrier to capture without light. Any error in HSE06's gap passes into these energies.", "At a charge of 0 or above, the vacancy's holes can bond the anions around it in many ways. So further starting structures brought those anions together, or moved one towards the empty site. The most promising new structures, if any, were also relaxed in r²SCAN, and count where it finds them clearly lower. A still lower one isn't ruled out. That near the valence-band top, and at so high a charge, (+4/+2) may not lie in the gap at all, given the error of the correction for the cell's size.", "With the Fermi level at the valence-band top, Al on Hg's site and a distant vacancy of Al together cost 2.0 eV less, so there this vacancy may turn into such a pair. With the Fermi level at the conduction-band bottom, Ag on Hg's site and a distant vacancy of Ag together cost 0.5 eV less, so there this vacancy may turn into such a pair.", "The level (+4/+2) lies inside r²SCAN's own valence band, and would leave the gap if it moved with that edge to HSE06's. The charge −1 is stable by only 0.03 eV, which is within this method's error, so it may not be stable at all. Only the nearest neighbours are listed, so longer bonds may be left out."]}, "run_times": {"this_property": ["Our DFT code, HSE06 single point with band energies (8 atoms, 75 k-points, bands at 2 k-points): 39 s on 16 vCPUs (AMD EPYC).", "Our DFT code, r²SCAN single point with band energies (8 atoms, 5×5×5 k-mesh, bands at 4 k-points): 10 s on 4 vCPUs (AMD EPYC).", "Our DFT code, r²SCAN DFPT Γ-point phonons, permittivity and Born charges with their ground state (8 atoms, 147 k-points, 8×8×8 k-mesh for the density and further k-points of its own for the field's response): 38 s on 16 vCPUs (AMD EPYC).", "Our DFT code, r²SCAN DFPT Γ-point phonons with their ground state (8 atoms, 432 k-points): 45 s on 16 vCPUs (AMD EPYC).", "pydefect, finite-size charge corrections, 37 runs: 2 to 5 s each on 4 vCPUs, summing to 98 s.", "Its runs, timed or not, include those on the perfect crystal, and any on an element, but not those behind its hull of competing phases."]}}